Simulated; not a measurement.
{"formula": "NiRh2Sn4", "space_group": "R-3m", "property": "Mössbauer parameters", "of": {"nucleus": "119Sn"}, "method": {"name": "r²SCAN", "program": "dft", "known_error": "In our tests its isomer shifts missed 27 measured ones by 0.12 mm/s on average, and its splittings were typically a quarter off, and too large for tin(II)."}, "notes": ["The parameters are for atoms at rest. Velocities are for the γ ray of 23.87 keV. The splitting has the sign of eQVzz, for the excited level's tabulated quadrupole moment Q of −132 mb (Stone, IAEA, INDC(NDS)-0833, 2021). A site's number counts its element's sites in the structure's order.", "The isomer shift is against CaSnO₃ or SnO₂, from the density at the nucleus by a straight line that is fitted to the measured shifts of 27 sites. How well it ranks similar crystals hasn't been tested.", "Spin–orbit coupling is left out, which can move the gradients at and beside Sn. In our tests it moved some heavy elements' by next to nothing, and Bi's in Bi₂Se₃ by over half."], "structure": {"cell": {"a": 4.119, "c": 27.878}, "sites": [["Ni", "3a", 0, 0, 0], ["Rh", "6c", 0, 0, 0.0942], ["Sn", "6c", 0, 0, 0.1995], ["Sn", "6c", 0, 0, 0.3767]], "relaxed_in": "r²SCAN", "starting_structure": "a calculated one from the Alexandria database"}, "values": {"sites": {"Sn1": {"isomer_shift_mm_per_s": 1.86, "quadrupole_splitting_mm_per_s": -0.29, "Vzz_1e21_V_per_m2": 3.5, "asymmetry": 0, "Vzz_axis": "along c (towards a neighbouring Rh)"}, "Sn2": {"isomer_shift_mm_per_s": 1.88, "quadrupole_splitting_mm_per_s": -0.92, "Vzz_1e21_V_per_m2": 11.1, "asymmetry": 0, "Vzz_axis": "along c"}}, "mean_isomer_shift_mm_per_s": 1.87}, "ground_state": {"method": "r²SCAN", "program": "dft", "energy_above_hull_meV_per_atom": 59, "magnetic_order": "none"}, "notes_on_the_results": {"notes": ["By Löwdin's projections, Sn1's valence shell holds 1.37 s and 2.48 p electrons, of which the p orbital along the axis of Vzz holds 0.84 electrons, and the two across it 0.82 each on average; Sn2's valence shell holds 1.49 s and 2.64 p electrons, of which the p orbital along the axis of Vzz holds 0.80 electrons, and the two across it 0.92 each on average. These counts move charge from anions to cations, so they compare only between sites with like neighbours, and to about 0.03 electron. In our tests an imbalance of under 0.2 electron followed the gradient poorly. In a few test crystals an s electron was worth about +3.6 mm/s of shift, and a p electron −0.4."]}, "run_times": {"this_property": ["r²SCAN single point with electric field gradients, 2 runs (7 atoms): 8 s (1,728 k-points) and 13 s (3,267 k-points) on 16 vCPUs (AMD EPYC).", "r²SCAN single point (7 atoms, 722 k-points): 24 s on 4 vCPUs (AMD EPYC).", "Together these used 7.2 vCPU-minutes."]}}